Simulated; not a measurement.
{"property": "capture of carriers at a defect's level", "host": "α-quartz SiO₂", "formula": "SiO2", "space_group": "P3_221", "defect": "C on a site of Si next to a vacancy of O", "symbol": "C_Si–v_O", "level": "(+2/+1)", "method": "Every value is calculated by DFT, and not measured, in our plane-wave PAW DFT code. Each is under its method's name: the screened hybrid HSE06; DD-r²SCAN, which is r²SCAN with a share of 1/ε∞ = 0.417 of unscreened exact exchange; the middle-range hybrid HISS; or plain r²SCAN, whose gap is too narrow. The cell has 144 sites, on r²SCAN's lattice, with one mean-value k-point and smooth cutoffs centred on 510 eV (HSE06 and HISS) and 540 eV (DD-r²SCAN and r²SCAN). Each charge's start came from a search of many sites, shapes and spins in r²SCAN and HSE06, on an earlier build. HSE06 relaxed those starts. To find two states that a downhill path joins, one charge's structure is then given the other charge and relaxed. Each method relaxed both states at those spins, and followed each along the line through the minima, with closed shells kept unpolarised. Lower electronic states were searched for at both minima's structures, and not at the other points. The points take a looser SCF tolerance than the default, which moved a test's energy by under 0.2 meV. Where the carrier leaves its orbital on the defect, the difference of the two curves is extended as a straight line. Levels have Kumagai and Oba's correction (Phys. Rev. B 89, 195205), and count from that method's own band edges. The ions beyond the cell are added, as a second vibration that a point charge displaces, to the relaxation energies, Huang–Rhys factors, light, barriers and cross-sections. Cross-sections follow Alkauskas, Yan and Van de Walle (Phys. Rev. B 90, 075202), on each method's anharmonic curves. All take HSE06's electron–phonon coupling with the bands within 26 meV of the edge, uncorrected for the cell's charge, and a point charge's Sommerfeld factor at HSE06's harmonic mean mass. That analysis is by our own code. There is no spin–orbit coupling, dispersion term, vibrational entropy or narrowing of the gap by vibrations.", "lab_check": {"result": "This kind missed most of the marks that were set before it was compared with measurements. Only its levels passed. The figures are HSE06's, mostly for Si, Ge and GaN, and no gate oxide or silicon nitride was checked.", "levels": "Passed in HSE06 and DD-r²SCAN, and missed in the other two. 55 of 57 were found, and missed by 0.13 eV on average (10% of the gap), and by up to 0.67. DD-r²SCAN's missed by 0.13, HISS's by 0.18 and r²SCAN's by 0.28. Differences within a host missed by 0.14 eV, which is 90% of their mean size, though those over 0.2 eV had the right sign in 93% of pairs. The only three in oxides (Ga₂O₃ and ZnO) were all about 0.4 eV too shallow (34 to 71% of their depth). HSE06's gaps of GaN and AlN are 8% too narrow, and the other hybrids' 5 to 16% too wide. Oxides' gaps may be further off.", "relaxation_energies": "Missed. 20 were too large by 0.17 eV on average (53% of the measured mean), as an offset and not a factor, and the other hybrids' were larger still. In GaN about 0.07 eV of that comes from how the measured ones are defined. Changes within a host were good to 28%, and those over 0.1 eV had the right sign in 96% of pairs. Ten phonon energies were 37% too low, largely as they leave out the ions beyond the cell.", "light": "Missed. All 16 energies were too low, by 0.45 eV on average (17%; DD-r²SCAN's missed by 12% and HISS's by 11%) and by up to 1.3 in ZnO, though changes over 0.2 eV within a host all had the right sign. Ten widths in GaN were within 11% on average, but their order was unreliable.", "cross_sections": "Missed badly. 30 of 44 got a value. The 16 that release under three times their relaxation energy were off by a median factor of 10, and by up to 10⁵. The other 14 were off by a median factor of about 6,000, and by up to 10¹⁰ or more, nearly all too low, as were all 7 at attractive centres.", "barriers": "Missed. The cross-sections' own had a value for only 11, which missed by 0.02 eV on average, or as much as their size. Of the 16 classical barriers on the curves, 8 were under 0.1 eV, and the rest were 0.12 to 2.3 eV. So a high barrier or a small cross-section here doesn't show that the real capture is slow."}, "known_error": "A random sample, of 69 levels of 25 defects, was repeated in HSE06 in a cell about twice as large, at one k-point. In gaps over 2 eV the levels moved by 0.3% of the gap on average, the relaxation energies by 1.5% of their mean and the barriers by 5% of theirs. In narrower gaps those were 1.3%, 7% and 27%, the last mostly in a few cases. Cross-sections typically moved under twofold, but at worst by over 10⁵ (in Ge). By the later, fuller set of those repeats, about one in nine distances between the minima, and one in seven Huang–Rhys factors, moved by 10% or more. Searching 26 crossings in all coordinates changed their barriers by about 20% of their mean, and lowered 5 by over 0.1 eV. In a small cell, VASP's HSE06 repeated 172 sums of the two relaxation energies to 0.3% of their mean in the wider gaps, and to 0.5% in the narrower. In one more it ended in another electronic state, and was 55% higher. A barrier that rests on an extended curve is rough. Searching 61 defects again, with three times the random moves, found a lower state at 7 of their 183 stable charges (4%).", "definitions": "Q is the mass-weighted distance along the straight line from the higher charge's minimum (x = 0) to the lower's (x = 1). A charge's relaxation energy is its energy at the other's structure above its own minimum. Its phonon energy is from the cell's curvature along Q about that minimum, and its Huang–Rhys factor counts the phonons in its relaxation. A barrier on the curves is the least classical energy at which the two states meet, with the carrier at its band's edge. Tunnelling or a crossing off the line can make a real activation energy far lower, and a repulsive centre's field adds to it. Marcus's is (released − λ)²/4λ, for the mean relaxation energy λ, where the two are within twofold. A capture is inverted if it releases more than the final charge's relaxation energy. Light's energies are vertical ones, between the level and that band's edge. They're given where they lie in the gap and both charges keep the carrier on the defect, and don't show that it glows. A width is at half height, for a Gaussian. It takes one vibration along the line for all those in the cell, and so is narrower than they would give wherever soft and stiff ones both take part. A cross-section is for direct capture by many phonons alone, into one final structure, and is the coefficient over √(3kT/m), with the density-of-states mass. It leaves out capture through excited or hydrogen-like states, other vibrations, Auger capture and light, so a real one can be far larger. The carrier is taken to be in its band, though many oxides trap holes by themselves. A host's atom between the sites, with an empty site beside it, has sometimes just swung aside by about 1 Å, with its bonds whole. A small v is a vacancy.", "notes_with_values_in_HSE06_unless_they_name_another_method": ["Some of these results are doubtful; see the notes after them."], "band_gap_eV": {"HSE06": 7.82, "DD-r²SCAN": 10.58, "HISS": 8.97, "r²SCAN": 6.61}, "level_above_valence_band_eV": {"HSE06": 3.11, "DD-r²SCAN": 4.7, "HISS": 3.8, "r²SCAN": 2.16}, "distance_between_the_minima_u½Å": {"HSE06": 3.56, "DD-r²SCAN": 3.7, "HISS": 3.61, "r²SCAN": 3.63}, "longest_move_of_an_atom_Å": {"HSE06": 0.61, "DD-r²SCAN": 0.6, "HISS": 0.6, "r²SCAN": 0.62}, "part_of_each_relaxation_energy_from_ions_beyond_the_cell_eV": 0.33, "states": [{"charge": 2, "net_spin_μB": 0, "structure_in_HSE06": "One C lies 0.61 Å from a 4-fold site of Si, with 3 O at 1.27 to 1.28 Å. A 2-fold site of O is empty, 2.23 Å from the C.", "relaxation_energy_eV": {"HSE06": 2.31, "DD-r²SCAN": 2.45, "HISS": 2.43, "r²SCAN": 2.21}, "phonon_energy_meV": {"HSE06": 35, "DD-r²SCAN": 36, "HISS": 36, "r²SCAN": 34}, "Huang_Rhys_factor": {"HSE06": 59.0, "DD-r²SCAN": 62.0, "HISS": 61.0, "r²SCAN": 58.0}}, {"charge": 1, "net_spin_μB": 1, "structure_in_HSE06": "One C lies 0.62 Å from a 4-fold site of Si, with 3 O at 1.27 to 1.28 Å. A 2-fold site of O is empty, 2.23 Å from the C.", "relaxation_energy_eV": {"HSE06": 2.79, "DD-r²SCAN": 3.02, "HISS": 3.05, "r²SCAN": 2.66}, "phonon_energy_meV": {"HSE06": 51, "DD-r²SCAN": 49, "HISS": 51, "r²SCAN": 50}, "Huang_Rhys_factor": {"HSE06": 51.0, "DD-r²SCAN": 57.0, "HISS": 57.0, "r²SCAN": 49.0}}], "electron_capture": {"reaction": "C_Si–v_O(+2) + e⁻ → C_Si–v_O(+1)", "centre": "attractive", "energy_released_eV": {"HSE06": 4.72, "DD-r²SCAN": 5.88, "HISS": 5.17, "r²SCAN": 4.45}, "barrier_rests_on_an_extended_curve_in": "HISS and r²SCAN", "barrier_on_the_curves_eV": {"HSE06": "not found, as the level stops moving", "DD-r²SCAN": "not found, as the level stops moving", "r²SCAN": "0.2 to 0.3, by where the extension begins"}, "Marcus's_barrier_eV": {"HSE06": 0.46, "DD-r²SCAN": 0.9, "HISS": 0.54, "r²SCAN": 0.42}, "emitted_light_eV": {"HSE06": 1.93, "DD-r²SCAN": 2.85, "HISS": 2.12, "r²SCAN": 1.79}, "absorbed_light_that_frees_the_carrier_eV": {"HSE06": 7.03, "DD-r²SCAN": 8.32, "HISS": 7.6}, "doubts_on_the_cross_section": "An attractive centre often captures much faster through its hydrogen-like states.", "direct_multiphonon_cross_section_at_300_K_cm²": {"HISS": 1.4e-15}, "in_HSE06": {"coupling_eV_per_u½Å": 0.093, "coupling_taken_at": "C_Si–v_O(+1)", "Sommerfeld_factor_at_300_K": 51.0}}, "hole_capture": {"reaction": "C_Si–v_O(+1) + h⁺ → C_Si–v_O(+2)", "centre": "repulsive", "energy_released_eV": {"HSE06": 3.11, "DD-r²SCAN": 4.7, "HISS": 3.8, "r²SCAN": 2.16}, "barrier_on_the_curves_eV": {"r²SCAN": 0.0}, "Marcus's_barrier_eV": {"HSE06": 0.03, "DD-r²SCAN": 0.35, "HISS": 0.1, "r²SCAN": 0.01}, "emitted_light_eV": {"HSE06": 0.79, "DD-r²SCAN": 2.26, "HISS": 1.37}, "its_width_at_0_K_eV": {"DD-r²SCAN": 0.78, "HISS": 0.78}, "absorbed_light_that_frees_the_carrier_eV": {"HSE06": 5.89, "DD-r²SCAN": 7.73, "HISS": 6.86, "r²SCAN": 4.81}, "doubts_on_the_cross_section": "In HSE06 the curves cross close to the minimum at which the coupling was taken, where a coupling that is linear in the move vanishes, so the cross-section may be off tenfold or more, mostly by being too small. A point charge overstates the repulsion of so heavy or weakly screened a carrier.", "direct_multiphonon_cross_section_at_300_K_cm²": {"HSE06": "under 1e-24", "DD-r²SCAN": "under 1e-24", "HISS": "under 1e-24"}, "in_HSE06": {"coupling_eV_per_u½Å": 0.006, "coupling_taken_at": "C_Si–v_O(+1)", "Sommerfeld_factor_at_300_K": 4.2e-10}}, "agreement_between_methods": {"the_level_lies": {"in the gap's lower half": "HSE06, DD-r²SCAN, HISS and r²SCAN"}, "the_electron's_capture_is": {"inverted": "HSE06, DD-r²SCAN, HISS and r²SCAN"}, "the_hole's_capture_is": {"inverted": "HSE06, DD-r²SCAN and HISS", "not inverted": "r²SCAN"}, "range_of_λ_among_the_hybrids_as_percent_of_its_mean": 7}, "atoms_in_HSE06": {"orbital_that_takes_the_carrier": "By Löwdin's projections at x = 0.5 and one k-point, which can make like atoms differ, it has 67% on Si1 (mostly p), 8% on O4 (mostly p), 6% on O5 (mostly p) and 6% on O6 (mostly p), and 1% on the half of the atoms that is furthest from the defect.", "bonds_and_near_distances_that_change_most_Å_from_+2_to_+1": ["Si1–C1 4.249 → 3.679", "O4–Si1 1.538 → 1.623", "O5–Si1 1.558 → 1.621", "O6–Si1 1.559 → 1.617", "Si3–O5 1.671 → 1.615", "Si4–O6 1.669 → 1.615", "Si2–O4 1.657 → 1.613"], "shortest_distances_between_a_vacancy's_neighbours_Å": ["Si–C 4.25 → 3.68 (3.06 in the perfect crystal)"], "columns": "atom | place at x = 0, in Å from the defect's middle | move to x = 1, in Å | moments at x = 0 and 1, in μB | Bader charges likewise", "nearest_atoms": ["C1 | 0.70 0.32 -0.80 | -0.01 0.00 0.00 | 0.00 0.02 | 2.49 2.50", "O1 | 1.50 0.37 0.18 | 0.02 0.01 -0.02 | 0.00 0.01 | -1.42 -1.43", "O2 | 0.00 1.36 -1.02 | 0.01 0.01 -0.02 | 0.00 0.01 | -1.39 -1.40", "O3 | 0.52 -0.72 -1.52 | -0.02 0.00 0.01 | 0.00 0.01 | -1.40 -1.41", "Si1 | -2.74 0.04 1.68 | 0.55 -0.13 -0.23 | 0.00 0.67 | 3.27 2.55", "O4 | -2.04 1.06 2.59 | -0.08 -0.02 0.02 | 0.00 0.08 | -1.66 -1.67", "O5 | -3.22 0.47 0.26 | 0.05 -0.03 0.00 | 0.00 0.07 | -1.65 -1.68", "O6 | -2.81 -1.46 2.09 | 0.04 -0.01 -0.03 | 0.00 0.06 | -1.65 -1.68", "Si2 | -1.12 2.24 3.30 | -0.07 -0.06 -0.03 | 0.00 0.01 | 3.35 3.35", "Si3 | -4.71 0.19 -0.46 | 0.08 0.00 0.07 | 0.00 0.01 | 3.35 3.35", "Si4 | -3.71 -2.15 3.31 | 0.06 0.06 -0.06 | 0.00 0.01 | 3.35 3.35"]}, "curves_in_HSE06": {"columns": "x | Q in u½Å | the cell's energy in eV above its own minimum, of C_Si–v_O(+2) | of C_Si–v_O(+1). Brackets mark a point that the curve leaves out, as one charge's electrons are changing their state there or before it, and a dash one that wasn't obtained.", "points": ["-1.03 | -3.68 | 2.599 | –", "-0.78 | -2.78 | 1.417 | –", "-0.54 | -1.92 | 0.630 | –", "-0.28 | -1.00 | 0.158 | (2.083)", "0.00 | 0.00 | 0.000 | (2.454)", "0.17 | 0.59 | 0.050 | 2.049", "0.33 | 1.19 | 0.198 | 1.441", "0.50 | 1.78 | 0.449 | 0.871", "0.67 | 2.37 | 0.818 | 0.410", "0.83 | 2.97 | 1.322 | 0.108", "1.00 | 3.56 | 1.979 | 0.000", "1.19 | 4.24 | 2.929 | 0.152", "1.38 | 4.92 | 4.039 | 0.602", "1.58 | 5.63 | 5.334 | 1.390", "1.80 | 6.41 | (6.820) | 2.572"]}, "host_crystal": {"primitive_cell_Å": ["4.9192 0.0000 0.0000", "-2.4596 4.2602 0.0000", "0.0000 0.0000 5.4160"], "supercell_matrix": [[-2, 1, 0], [-2, -3, 0], [2, 1, 2]], "nearest_image_Å": 13, "means_over_directions_in_r²SCAN": {"optical_permittivity": 2.4, "static_permittivity": 4.5, "mean_longitudinal_optical_phonon_meV": 124}, "masses_of_one_band_and_valley_in_HSE06": {"electron": {"density_of_states": 0.49, "harmonic_mean": 0.49}, "hole": {"density_of_states": 4.2, "harmonic_mean": 3.0}}}, "notes_on_the_results": {"notes_with_values_in_HSE06_unless_they_name_another_method": ["This C_Si–v_O(+2) lies 1.17 eV above the lowest that was found at that charge, and so is metastable. The level between the two charges' lowest states is at 4.28 eV from the valence band's edge.", "C_Si–v_O(+1) is never the lowest charge (a negative U), by at least 0.49 eV: +2 and 0 are equal at 3.79 eV from the valence band's edge.", "In HSE06 and DD-r²SCAN the level stops moving along the line before it reaches the conduction band. An excited state, which an extended curve may follow, or other motions could still take it there, so this doesn't show that electrons are captured slowly.", "In HSE06, DD-r²SCAN, HISS and r²SCAN the carrier changes its orbital on the defect between the minima. The curves keep to one orbital, so barriers beyond that change are less sure.", "In HSE06, DD-r²SCAN, HISS and r²SCAN an atom moves by over 0.6 Å, so one straight vibration describes the change only roughly.", "A level that involves a strongly relaxed state can depend on the cell. "]}, "run_times": ["HSE06 relaxation and search for lower electronic states in our DFT code, 4 runs (143 atoms): 17 to 23 s each on one H100.", "HSE06 in our DFT code: both charges' relaxations, the points of both curves, and the searches for lower electronic states (143 atoms): 124 s on one H100.", "HSE06 relaxation of the perfect supercell, and band edges in the primitive cell, in our DFT code (144 atoms): 15 s on one H200.", "HSE06 electron–phonon couplings with the band edges in our DFT code (143 atoms): 117 s on one H100.", "DD-r²SCAN in our DFT code: both charges' relaxations, the points of both curves, and the searches for lower electronic states (143 atoms): 184 s on one H100.", "DD-r²SCAN relaxation of the perfect supercell, and band edges in the primitive cell, in our DFT code (144 atoms): 14 s on one H200.", "HISS in our DFT code: both charges' relaxations, the points of both curves, and the searches for lower electronic states (143 atoms): 167 s on one H100.", "HISS relaxation of the perfect supercell, and band edges in the primitive cell, in our DFT code (144 atoms): 24 s on one H200.", "r²SCAN in our DFT code: both charges' relaxations, the points of both curves, and the searches for lower electronic states (143 atoms): 725 s on 32 vCPUs (AMD EPYC 9755).", "r²SCAN relaxation of the perfect supercell, and band edges in the primitive cell, in our DFT code (144 atoms): 10 s on 32 vCPUs (AMD EPYC)."]}